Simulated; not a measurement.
{"material": "amorphous SiO₂/largely crystalline HfO₂ with an oxide layer of 75% Ti and 25% Tc", "family": "dipole layers between amorphous silica and largely crystalline hafnia", "design": {"dopant": "Tc", "codopant": "Ti", "share": 75}, "added_cations_1e14_per_cm2": {"Tc": 1.81, "Ti": 5.44}, "method": "Learned potentials made this structure. NEP89 quenched the two films, and PET-MAD relaxed them, and then, with every mass set to 25 u, melted the middle of the stack at 5000 K, held it at 3200 K for 4.5 ps, cooled it to 1400 K in 9 ps and then to 100 K, and relaxed it. r²SCAN at 500 eV (PAW, Γ point, dipole correction) then relaxed it for up to 12 steps, towards 0.12 eV/Å. Atoms tagged 0 stayed where the potentials put them, and those tagged 2 moved as one body. The undoped stacks' and crystalline oxides' values were calculated beforehand in the DFT code, with the same PAW files. A threshold shift is the vacuum step of a blank, which is the same stack with a layer of HfO₂, less this stack's. In trials with Tc alone, no chain of bonds joined the silica to the hafnia in 8 of 11 cells. The shift of such a cell is that of two separate faces with the oxide between them, and not of a bonded gate stack.", "check_against_measurements": "This method missed its check: for six elements, differences between mean shifts were 0.32 V off, where 0.25 was allowed and predicting no change gives 0.44. That supports a large change's direction, and not its size. The other quantities are unchecked. No measured shift was compared for Tc. Measured with Ti alone, in other stacks: about +0.25 V for 1 nm of its oxide (Maeng et al., Applied Physics Letters 96, 082905, 2010).", "limits": "There is no silicon channel, gate metal or fixed charge, and the layer was put at the interface by hand. The potentials have no explicit long-range electrostatics. PET-MAD's energies favour large dipoles more than r²SCAN's do, so it probably exaggerates differences between layers. The slab's free faces can set its gap. The melt's height is fixed by an assumed volume for each oxide, which the added thickness mostly repeats.", "note": "This is one small glass. Its step scatters from glass to glass by 0.6 to 1.2 V, depending on the layer, so only the mean of many is a prediction. A state's shares are as the DFT code divides it among the atoms, and another division would give other shares.", "zero_of_the_shifts": "The blank only adds HfO₂ to HfO₂, which should shift nothing, yet its vacuum step lies 0.26 ± 0.05 V from that of the stack with no layer, for an unknown cause. So the zero of these shifts is unsure by about that much, and those from the blank were mostly more negative than the measured ones.", "threshold_shift_of_all_cells_V": {"mean": -0.349, "standard_error": 0.079, "cells": 114, "mean_from_the_stack_with_no_layer": -0.101}, "r2SCAN": {"vacuum_step_hafnia_less_silica_eV": -1.763, "slab_gap_eV": 1.907, "highest_filled_state_shares": {"O": 0.95, "Si": 0.0, "Hf": 0.05, "Ti": 0.0, "Tc": 0.0}, "lowest_empty_state_shares": {"O": 0.45, "Si": 0.0, "Hf": 0.02, "Ti": 0.07, "Tc": 0.46}, "threshold_shift_V": -0.181, "largest_force_left_eV_per_angstrom": 0.106, "dopants": {"Tc": {"effective_coordination_number": 3.8, "oxygen_bond_angstrom": 1.73, "share_of_its_oxygens_on_Si": 0.0, "share_of_its_oxygens_on_Hf": 0.38}, "Ti": {"effective_coordination_number": 4.47, "oxygen_bond_angstrom": 1.886, "share_of_its_oxygens_on_Si": 0.24, "share_of_its_oxygens_on_Hf": 0.6}}, "Si_O_Si_bridges": 44, "oxygens_on_one_Si": 8, "O_O_bonds": 0}, "structure_from_the_learned_potentials": {"cell_angstrom": [10.5, 10.5, 30.0], "elements": "O O O O O Si Si O Si Si Si Si O O O O O O Si O O O Si O Si Si O Si Si O O O O O O Si O O O O Si O O O O Si Si Si O O O Si Si Si O O O O O O O Si O O O Si O O Si Si O O Hf Hf O Hf Hf O Hf O O O O O Hf O O O O Hf O O Hf Hf Hf Hf Hf O Hf O O Hf Hf O O O O O O O O Hf O O Hf O Hf O O O O O Hf O O Hf O O O O O Hf O O O O Hf O Hf O O O Hf O O O O Ti Ti O O Ti O O O Ti Ti O O O Tc O Tc Ti O O O O O O O", "tags": "111000101010110100111100010011000101110011101011010100111101110001110000212121122211121111122121111122212111222222222221211111122122211121121222111111111111111111111111111", "positions_angstrom": [[7.979, 1.346, 9.957], [1.595, 8.269, 10.357], [6.553, 9.232, 13.844], [3.056, 2.138, 5.437], [9.836, 2.84, 7.73], [6.588, 8.017, 8.687], [6.764, 7.668, 13.448], [6.633, 6.939, 7.483], [2.964, 8.234, 9.526], [5.746, 5.693, 6.995], [5.196, 6.815, 11.09], [9.728, 3.36, 6.176], [8.948, 9.51, 10.75], [4.52, 3.394, 15.285], [7.892, 8.933, 8.532], [1.6, 3.519, 11.722], [4.562, 0.267, 6.605], [6.863, 2.815, 7.67], [9.151, 7.985, 11.357], [5.234, 2.836, 9.989], [0.806, 6.162, 17.048], [6.409, 7.245, 10.09], [1.737, 2.535, 6.271], [1.404, 1.349, 7.347], [3.181, 6.99, 6.85], [9.818, 5.474, 9.861], [0.522, 5.616, 8.679], [4.098, 9.515, 7.471], [0.56, 2.279, 11.408], [2.445, 8.775, 12.937], [2.936, 9.624, 8.623], [5.341, 8.984, 8.36], [10.031, 4.957, 6.301], [0.791, 1.255, 12.634], [1.696, 6.51, 6.449], [1.284, 1.42, 14.177], [4.026, 7.856, 10.685], [0.003, 7.963, 12.245], [3.284, 7.019, 8.485], [5.412, 4.876, 8.356], [4.354, 2.357, 14.075], [0.63, 1.73, 9.856], [9.349, 3.781, 17.284], [1.871, 3.975, 7.04], [5.01, 5.196, 11.128], [6.883, 3.196, 6.075], [1.135, 4.985, 12.311], [5.506, 3.665, 11.368], [3.531, 8.483, 6.348], [2.103, 6.274, 12.063], [0.426, 2.668, 5.315], [1.586, 7.832, 11.94], [5.512, 3.273, 8.47], [0.095, 1.511, 8.303], [8.771, 4.204, 9.65], [9.148, 6.954, 10.066], [10.367, 5.259, 11.359], [0.832, 4.957, 13.913], [6.562, 4.777, 5.946], [4.797, 2.981, 12.647], [9.517, 2.681, 11.632], [8.495, 10.295, 9.39], [9.449, 0.382, 8.205], [4.343, 6.039, 6.27], [8.344, 2.953, 5.468], [8.31, 2.883, 10.595], [7.105, 3.48, 11.508], [1.171, 10.433, 14.776], [0.892, 5.282, 7.141], [4.426, 1.811, 6.228], [4.299, 2.592, 7.651], [5.72, 2.302, 5.38], [7.45, 1.795, 24.255], [0.578, 2.874, 20.533], [2.197, 0.651, 24.674], [0.572, 8.264, 20.515], [3.95, 1.801, 24.254], [4.292, 8.715, 15.341], [2.066, 0.45, 18.642], [2.194, 5.905, 24.682], [0.447, 3.054, 22.676], [9.197, 8.344, 24.624], [5.769, 4.238, 20.902], [2.414, 9.596, 16.929], [3.861, 2.942, 20.554], [5.702, 0.651, 24.678], [9.372, 1.636, 20.819], [3.503, 6.958, 17.395], [2.189, 4.124, 21.096], [7.5, 2.617, 20.603], [7.593, 0.89, 19.275], [0.445, 5.58, 22.867], [3.945, 7.055, 24.252], [1.975, 5.768, 18.544], [9.198, 9.712, 23.145], [4.979, 6.29, 15.854], [9.24, 5.117, 18.961], [3.344, 5.934, 14.867], [5.6, 0.327, 19.272], [9.192, 4.197, 20.803], [9.195, 5.903, 24.685], [0.447, 1.798, 24.255], [5.699, 9.716, 23.149], [5.65, 1.772, 20.73], [5.697, 5.907, 24.681], [3.756, 4.304, 18.977], [5.037, 6.851, 20.017], [0.48, 9.652, 19.025], [7.45, 0.33, 22.857], [5.697, 3.093, 24.629], [9.198, 3.089, 24.637], [2.196, 9.718, 23.146], [2.194, 8.346, 24.618], [0.446, 8.306, 22.665], [7.448, 7.052, 24.254], [0.446, 0.333, 22.859], [9.197, 4.462, 23.162], [7.457, 3.052, 22.676], [5.694, 8.347, 24.624], [1.234, 7.622, 15.011], [3.948, 8.307, 22.666], [0.503, 2.391, 15.277], [5.868, 5.36, 19.172], [2.17, 9.43, 21.104], [10.443, 6.578, 19.586], [4.018, 3.146, 17.217], [5.39, 4.893, 17.197], [7.452, 8.302, 22.668], [3.946, 5.579, 22.869], [2.318, 7.182, 19.953], [3.951, 0.333, 22.862], [5.697, 4.467, 23.159], [2.199, 3.092, 24.629], [4.081, 1.674, 18.802], [9.4, 9.526, 20.966], [3.771, 9.587, 19.04], [0.446, 7.054, 24.251], [6.049, 2.329, 17.332], [3.93, 8.301, 20.645], [9.196, 0.646, 24.675], [8.27, 8.991, 18.646], [7.449, 5.579, 22.868], [2.194, 4.465, 23.158], [3.949, 3.055, 22.672], [0.221, 1.6, 18.632], [5.223, 1.02, 14.522], [5.53, 9.612, 20.885], [3.932, 8.782, 17.299], [5.751, 9.988, 15.274], [2.182, 1.636, 20.407], [5.477, 7.202, 12.61], [0.784, 2.931, 17.013], [7.631, 6.286, 18.884], [5.408, 10.148, 17.205], [2.207, 4.209, 16.724], [9.368, 0.208, 19.585], [1.602, 5.839, 15.35], [2.825, 1.88, 14.042], [7.596, 9.311, 16.097], [7.465, 3.687, 18.846], [7.71, 8.07, 17.3], [2.293, 1.82, 17.159], [7.692, 2.856, 16.864], [2.25, 9.002, 14.755], [8.047, 7.571, 12.477], [5.971, 7.563, 17.337], [0.74, 4.102, 18.892], [8.87, 7.007, 16.727], [7.396, 3.624, 15.415], [6.63, 6.752, 14.792], [8.424, 1.392, 16.503]]}, "structure_after_r2SCAN": {"cell_angstrom": [10.5, 10.5, 30.0], "elements": "O O O O O Si Si O Si Si Si Si O O O O O O Si O O O Si O Si Si O Si Si O O O O O O Si O O O O Si O O O O Si Si Si O O O Si Si Si O O O O O O O Si O O O Si O O Si Si O O Hf Hf O Hf Hf O Hf O O O O O Hf O O O O Hf O O Hf Hf Hf Hf Hf O Hf O O Hf Hf O O O O O O O O Hf O O Hf O Hf O O O O O Hf O O Hf O O O O O Hf O O O O Hf O Hf O O O Hf O O O O Ti Ti O O Ti O O O Ti Ti O O O Tc O Tc Ti O O O O O O O", "tags": "111000101010110100111100010011000101110011101011010100111101110001110000212121122211121111122121111122212111222222222221211111122122211121121222111111111111111111111111111", "positions_angstrom": [[8.012, 1.311, 9.995], [1.617, 8.253, 10.346], [6.846, 9.158, 13.672], [3.056, 2.138, 5.437], [9.836, 2.84, 7.73], [6.588, 8.017, 8.687], [6.932, 7.576, 13.318], [6.633, 6.939, 7.483], [2.984, 8.234, 9.518], [5.746, 5.693, 6.995], [5.225, 6.806, 11.076], [9.728, 3.36, 6.176], [9.04, 9.48, 10.724], [4.837, 3.268, 15.149], [7.892, 8.933, 8.532], [1.658, 3.488, 11.678], [4.562, 0.267, 6.605], [6.863, 2.815, 7.67], [9.268, 7.948, 11.288], [5.295, 2.82, 9.98], [1.127, 5.95, 17.036], [6.434, 7.238, 10.081], [1.737, 2.535, 6.271], [1.404, 1.349, 7.347], [3.181, 6.99, 6.85], [9.865, 5.437, 9.868], [0.522, 5.616, 8.679], [4.098, 9.515, 7.471], [0.63, 2.23, 11.403], [2.574, 8.722, 12.877], [2.936, 9.624, 8.623], [5.341, 8.984, 8.36], [10.031, 4.957, 6.301], [0.96, 1.185, 12.591], [1.696, 6.51, 6.449], [1.517, 1.277, 14.114], [4.047, 7.838, 10.676], [0.079, 7.942, 12.247], [3.284, 7.019, 8.485], [5.412, 4.876, 8.356], [4.575, 2.227, 13.963], [0.647, 1.704, 9.847], [9.791, 3.625, 17.108], [1.871, 3.975, 7.04], [5.073, 5.185, 11.133], [6.883, 3.196, 6.075], [1.208, 4.947, 12.28], [5.589, 3.659, 11.333], [3.531, 8.483, 6.348], [2.169, 6.239, 12.021], [0.426, 2.668, 5.315], [1.655, 7.797, 11.917], [5.512, 3.273, 8.47], [0.095, 1.511, 8.303], [8.844, 4.151, 9.687], [9.243, 6.937, 9.998], [10.411, 5.246, 11.377], [0.995, 4.891, 13.896], [6.562, 4.777, 5.946], [4.859, 2.92, 12.551], [9.586, 2.609, 11.677], [8.521, 10.274, 9.392], [9.449, 0.382, 8.205], [4.343, 6.039, 6.27], [8.344, 2.953, 5.468], [8.383, 2.835, 10.63], [7.18, 3.466, 11.517], [1.369, 10.304, 14.745], [0.892, 5.282, 7.141], [4.426, 1.811, 6.228], [4.299, 2.592, 7.651], [5.72, 2.302, 5.38], [7.94, 1.657, 24.068], [1.027, 2.72, 20.382], [2.688, 0.514, 24.487], [1.051, 8.12, 20.352], [4.44, 1.664, 24.068], [4.61, 8.625, 15.175], [2.515, 0.301, 18.509], [2.685, 5.767, 24.495], [0.937, 2.917, 22.489], [9.688, 8.207, 24.437], [6.26, 4.107, 20.715], [2.82, 9.489, 16.806], [4.334, 2.803, 20.386], [6.192, 0.513, 24.491], [9.832, 1.469, 20.657], [3.877, 6.818, 17.22], [2.657, 4.008, 20.905], [7.98, 2.477, 20.424], [8.059, 0.753, 19.086], [0.935, 5.442, 22.681], [4.435, 6.917, 24.065], [2.439, 5.586, 18.458], [9.688, 9.575, 22.958], [5.272, 6.102, 15.697], [9.728, 5.006, 18.752], [3.603, 5.793, 14.736], [6.067, 0.198, 19.092], [9.654, 4.039, 20.602], [9.685, 5.765, 24.498], [0.937, 1.66, 24.068], [6.189, 9.578, 22.962], [6.129, 1.634, 20.546], [6.187, 5.769, 24.494], [4.217, 4.17, 18.83], [5.513, 6.709, 19.822], [0.931, 9.502, 18.857], [7.94, 0.192, 22.67], [6.187, 2.955, 24.442], [9.688, 2.952, 24.45], [2.687, 9.581, 22.959], [2.684, 8.208, 24.431], [0.937, 8.168, 22.478], [7.938, 6.914, 24.067], [0.937, 0.195, 22.672], [9.687, 4.324, 22.976], [7.947, 2.915, 22.489], [6.184, 8.21, 24.437], [1.517, 7.514, 15.022], [4.438, 8.169, 22.479], [0.826, 2.294, 15.209], [6.355, 5.226, 18.981], [2.655, 9.308, 20.906], [10.928, 6.391, 19.528], [4.436, 3.0, 17.082], [5.798, 4.746, 17.029], [7.942, 8.164, 22.481], [4.436, 5.441, 22.682], [2.798, 7.065, 19.78], [4.441, 0.195, 22.675], [6.188, 4.329, 22.973], [2.689, 2.955, 24.442], [4.531, 1.53, 18.653], [9.855, 9.36, 20.786], [4.244, 9.453, 18.86], [0.936, 6.916, 24.064], [6.484, 2.17, 17.152], [4.422, 8.164, 20.463], [9.686, 0.508, 24.488], [8.733, 8.82, 18.385], [7.939, 5.441, 22.681], [2.685, 4.328, 22.971], [4.439, 2.917, 22.486], [0.668, 1.448, 18.481], [5.507, 0.921, 14.342], [6.012, 9.476, 20.692], [4.343, 8.644, 17.13], [6.057, 9.905, 15.094], [2.645, 1.511, 20.253], [5.548, 7.214, 12.586], [1.216, 2.795, 16.929], [8.108, 6.151, 18.641], [5.824, 10.013, 17.016], [2.639, 4.089, 16.624], [9.821, 0.043, 19.412], [1.881, 5.711, 15.295], [3.076, 1.671, 13.982], [7.962, 9.162, 15.868], [7.925, 3.543, 18.655], [8.108, 7.923, 17.049], [2.729, 1.682, 17.022], [8.135, 2.708, 16.7], [2.502, 8.902, 14.697], [8.152, 7.398, 12.313], [6.357, 7.417, 17.153], [1.191, 3.921, 18.746], [9.235, 6.854, 16.43], [7.819, 3.503, 15.272], [6.886, 6.643, 14.639], [8.856, 1.245, 16.317]]}, "run_times": ["melt and quench of 2 cells with the learned potential PET-MAD, 64 runs (171 atoms): 2,274 to 5,690 s each on 4 vCPUs (AMD EPYC, Intel Xeon).", "r²SCAN relaxation, 128 runs (171 atoms): 137 to 883 s each on 16 vCPUs (AMD EPYC, Intel Xeon).", "HSE06 single point, 3 runs (171 atoms): 1,009 to 1,162 s each on 16 vCPUs (AMD EPYC)."]}